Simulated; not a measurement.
{"formula": "ThSi2", "space_group": "P6/mmm", "property": "relaxed structure and ground state", "method": {"name": "r²SCAN", "program": "dft", "spin_orbit_shift_from": {"band gap": "r²SCAN+SOC", "formation energy": "r²SCAN+SOC"}, "in_general": "The crystal is relaxed with density functional theory in a plane-wave PAW code, using r²SCAN, a meta-GGA functional, with spin. DFT starts from a learned potential's guess (PET-MAD or PET-OMat) where that lies near the starting structure, and from the starting structure too where the guess goes far. A few collinear magnetic orders are tried wherever a moment survives, and the relaxation keeps the starting symmetry unless such an order lowers it. All this is at 0 K, for perfectly ordered crystals, without zero-point energy, spin–orbit coupling, a Hubbard U or long-range dispersion forces.", "caveats": ["Real samples usually lack some of their Si. This is the ideal structure, with none missing."]}, "notes": ["Thorium has no stable isotope, so this crystal is radioactive."], "values": {"volume_Å3_per_atom": 20.42, "density_g_per_cm3": 7.81, "formation_energy_eV_per_atom": -0.628, "cohesive_energy_eV_per_atom": 5.72, "band_gap_eV": 0.0, "formation_energy_with_spin_orbit_eV_per_atom": -0.626, "band_gap_with_spin_orbit_eV": 0.0, "magnetic_order": "none"}, "structure": {"cell": {"a": 4.113, "c": 4.182}, "sites": [["Th", "1a", 0, 0, 0], ["Si", "2d", "1/3", "2/3", 0.5]], "relaxed_in": "r²SCAN", "starting_structure": "a measured one from the Crystallography Open Database", "before_relaxation": {"space_group": "P6/mmm", "cell": {"a": 4.136, "c": 4.126}, "sites": [["Th", "1a", 0, 0, 0], ["Si", "2d", "1/3", "2/3", 0.5]]}}, "measured": ["Measured at an unlisted temperature: a = 4.136 Å and c = 4.126 Å (Brown, Acta Crystallographica 14, 860, 1961; COD 2310354). The relaxed volume is 0.2% larger."], "notes_on_the_results": {"notes": ["Relaxed ThSi₂: space group P6/mmm, 3 atoms in the primitive cell, 20.42 Å³ per atom, 7.81 g/cm³", "Neighbours: Th has 12 Si at 3.16 Å. Si has 3 Si at 2.37 Å and 6 Th at 3.16 Å.", "Formation energy: −0.628 eV per atom, from fcc Th (space group Fm-3m) and Si (space group Fd-3m).", "Cohesive energy: 5.72 eV per atom, from free atoms. The elements' own are Th 5.94, Si 4.67. Th's measured enthalpy of sublimation is 6.2 eV (the OECD NEA's Chemical Thermodynamics). The method's error in an element's own can carry over to a compound's. The calculated values leave out spin–orbit coupling, which lowers the cohesive energy of this crystal by 0.01 eV per atom, to 5.71. That estimate combines the change in its formation energy with those in the elements' own cohesive energies.", "Magnetism: no moments. No lower state came from starting with parallel or opposed spins.", "Band gap (r²SCAN): none, so it is a metal. The density of states at the Fermi level, averaged over about 0.1 eV, is 0.43 per eV per atom.", "In r²SCAN it is a metal with spin–orbit coupling and without it. The coupling raises the density of states at the Fermi level by 0.01 per eV per atom, to 0.44.", "In r²SCAN the coupling raises the formation energy by 0.002 eV per atom, to −0.626."]}, "run_times": {"this_calculation": ["r²SCAN single point, 11 runs: from 4 s (3 atoms, 9×9×9 k-mesh, spin-polarised, light settings) to 11 s (6 atoms, 450 k-points, spin-polarised, light settings) on 4 vCPUs (AMD EPYC), summing to 70 s.", "r²SCAN relaxation (3 atoms, 9×9×9 k-mesh, 6 steps): 8 s on 4 vCPUs (AMD EPYC).", "r²SCAN relaxation (3 atoms, 16×16×16 k-mesh, 5 steps): 8 s on 16 vCPUs (AMD EPYC).", "r²SCAN single point with band energies (3 atoms, 10×10×10 k-mesh, bands at 278 k-points): 6 s on 4 vCPUs (AMD EPYC).", "r²SCAN single point with density of states (3 atoms, 14×14×14 k-mesh): 8 s on 4 vCPUs (AMD EPYC).", "r²SCAN+SOC single point with density of states (3 atoms, 14×14×14 k-mesh): 8 s on 16 vCPUs (AMD EPYC).", "Together these used 10 vCPU-minutes."]}}